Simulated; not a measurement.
{"formula": "TlInPaBr6", "space_group": "P-31c", "property": "refractive index and optical absorption", "method": {"name": "r²SCAN+rVV10 by independent particles, moved to HSE06's gap, without excitons, local fields, phonons or spin–orbit coupling", "program": "dft", "known_error": "We have no test on magnets, and in our tests on 54 other crystals with direct gaps over 1.2 eV, it missed the refractive index measured below the gap by 3% on average."}, "notes": ["Spin–orbit coupling, which is left out, splits a partly filled f shell, and may change the gap and this spectrum markedly.", "The onsets share the error of HSE06's gap. We have no test on such magnets, and in our tests on four magnetic dioxides of actinides HSE06 missed the measured gap by 0.3 eV on average.", "The remaining notes are on the crystal's structure and ground state.", "Few compounds of Pa have been made, so a missing competing phase is likelier than usual.", "A partly filled 5f shell has several states in r²SCAN, and a calculation can end in one that is up to 0.1 eV per atom above the lowest, with another gap and another ranking of the magnetic orders.", "r²SCAN puts the filled 5f levels of protactinium too high and the empty ones too low, so the real gap may be much wider than r²SCAN's, as it was by 1.5 to 2 eV in our tests of three dioxides.", "With spin–orbit coupling a gap in r²SCAN+rVV10 is usually too narrow, so it needn't be nearer the real one than the gap without.", "r²SCAN+rVV10 can choose the wrong magnetic order, or give one to a crystal that really has none."], "caution": "Some of these results are doubtful; see the notes after them.", "structure": {"cell": {"a": 8.001, "c": 12.547}, "sites": [["Tl", "2b", 0, 0, 0], ["In", "2c", "1/3", "2/3", 0.25], ["Pa", "2d", "2/3", "1/3", 0.25], ["Br", "12i", 0.0412, 0.3804, 0.6236]], "relaxed_in": "r²SCAN+rVV10", "starting_structure": "a calculated one from the Alexandria database"}, "values": {"refractive_index_at_long_wavelengths": 1.87, "electronic_permittivity": 3.48, "refractive_index_at_589_nm": 1.91, "refractive_index_at_589_nm_by_polarisation": {"across c": 1.93, "along c": 1.86}, "birefringence_at_long_wavelengths": 0.07, "birefringence_at_589_nm": 0.077, "abbe_number": 28, "onset_of_direct_absorption_at_1_per_μm_eV": 4.56, "onset_above_band_gap_eV": 1.25, "onset_of_direct_absorption_at_10_per_μm_eV": 5.09, "direct_absorption_at_589_nm_per_μm": 0, "efficiency_of_an_ideal_solar_cell_0.5_μm_thick_by_direct_absorption_percent": 0.2}, "ground_state": {"method": "r²SCAN+rVV10", "program": "dft", "energy_above_hull_meV_per_atom": 44, "magnetic_order": "ferromagnetic", "kind_of_order_is_decided_in_this_method": false}, "notes_on_the_results": {"notes": ["Every transition is moved up by 2.08 eV, which makes the least direct gap 3.31 eV, as in HSE06. That is also its band gap.", "The transition across r²SCAN+rVV10's least direct gap, at M, is forbidden or nearly so: its Kane energy 2|p|²/m is under 0.01 eV. The first transition at that point whose mean Kane energy is 1 eV or more lies 2.69 eV higher.", "Direct absorption that is under 1 per μm, but can still matter in a thick piece, begins at the least direct gap of 3.31 eV.", "The polarisations' onsets lie close together: their spread, from where one reaches 1 per μm to where all do, is 0.05 eV.", "Up to 10 eV, the mean ε₂, smoothed by 0.1 eV, has peaks of 0.43 at 4.7 eV, 0.51 at 5.1 eV, 5.0 at 6.5 eV and 6.6 at 8.0 eV.", "The shift exceeds the gap that it corrects, so the strength of the absorption near the edge is uncertain. Where that absorption is strong, the index is uncertain too, even at long wavelengths. In a magnet one shift for all transitions is crude, and those within an ion's own shell, which colour many such crystals, are missing. With Tl and Pa, spin–orbit coupling could lower the edge by anything from almost nothing to about 1.2 eV, and no value from this spectrum is corrected for that. If p, d or f levels of Tl and Pa form a band edge, spin–orbit coupling mixes them, which can brighten a weak or forbidden transition, though not one that parity forbids. r²SCAN+rVV10 misplaces the f levels of Pa, so the transitions from or to them are unreliable.", "The remaining notes are on the crystal's structure and ground state.", "The ground state's moments on protactinium are the spins alone, without the orbital moments that spin–orbit coupling brings. The real moments on protactinium, and their order, may be quite different, or they may vanish.", "The magnetic order is undecided, since the lowest states are too close to rank with confidence. The spins lie 7.8 Å or more apart and hardly couple, so they would be paramagnetic at all but the lowest temperatures."]}, "run_times": {"this_property": ["HSE06 single point with band energies (18 atoms, 12 k-points, bands at 2 k-points, spin-polarised): 4.8 min on 16 vCPUs (Intel Xeon).", "HSE06 single point with band energies (18 atoms, 12 k-points, bands at 2 k-points, spin-polarised): 1.9 min on 32 vCPUs (AMD EPYC).", "PBEsol+U single point, 2 runs (18 atoms, 2×2×2 k-mesh, spin-polarised): 23 to 24 s each on 4 vCPUs (Intel Xeon).", "PBEsol+U search for the lowest filling of the orbitals (18 atoms, 2×2×2 k-mesh, spin-polarised, light settings): 18 s on 4 vCPUs (Intel Xeon).", "r²SCAN+rVV10 single point with independent-particle optics, 2 runs (18 atoms, 75 k-points, spin-polarised): 64 s (1 k-point for the optics, 56 empty bands) and 16 min (141 empty bands, k·p interpolation between the k-points) on 16 vCPUs (Intel Xeon).", "Together these used 6.9 vCPU-hours."]}}